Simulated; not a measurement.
{"series": "CoCp2* + H* → Co(Cp)* + CpH* (CpH is cyclopentadiene, C5H6) (Cp is cyclopentadienyl, C5H5), on the clean faces of conductors", "what_changes": "the face", "about": "These values are gathered from the members' own records, and the series may have further members that aren't given here. A pair of members is compared in the methods that have both. The methods disagree on it if two put it in opposite orders, each by more than any stated margin, and it's otherwise too close to tell if one is within that margin. Signs are counted likewise. A percentage is null where the mean size is within the margin. Agreement between methods doesn't show that they're right.", "quantities": [{"quantity": "the reaction's energy, in eV", "methods_and_checks": ["Plane-wave PAW DFT. rev-vdW-DF2 made the structures and vibrations, from starts that learned potentials proposed, and r²SCAN+rVV10, optB88-vdW and RPBE are single points on those structures. optB88-vdW is close kin to rev-vdW-DF2, so their agreement shows little, and RPBE has no dispersion, so it binds large fragments too weakly. A star marks what is adsorbed. Each fragment is alone in its cell on a clean face, where a film that grows is crowded and rough. Energies are electronic, with no zero-point energy unless they say so. Against 9 binding energies of H, O and small molecules on Ru, Rh and Ir, derived from measurements, the mean absolute error was 0.33 eV (29% of the mean size) in rev-vdW-DF2, 0.49 (43%) in r²SCAN+rVV10, 0.33 (29%) in optB88-vdW and 0.29 (25%) in RPBE. In rev-vdW-DF2, all of them were too strong. RPBE's error is mostly that of NH₃ and two alkanes, which it binds too weakly or not at all. In rev-vdW-DF2, 7 differences between them of over 0.2 eV (0.61 on average) were 25% off, and 100% had the right sign. So rev-vdW-DF2 missed our pass mark (0.2 eV and 25%, with differences under 50% off and 85% right in sign). Trends between faces are barely tested. No measured case had a halogen, a precursor or a large ligand, or was on Mo or a compound. In all 26 whole reactions that were checked against tabulated enthalpies (of metal halides, carbonyls and RuO₄), all four methods put the way from the gaseous precursor to the film too far uphill, by a mean 1.6 to 1.9 eV a molecule (47% to 57% of the mean size). Their spread doesn't show this error, and how it's shared among the steps is unknown."], "members": [{"member": "Co(0001)", "note": "CoCp2* is taken as it lands from the gas, with no full bond from its Co to the slab. A form with one may be much lower, and may be the one in which it lands on another face.", "rev-vdW-DF2": -0.97, "r²SCAN+rVV10": -1.1, "optB88-vdW": -0.91, "RPBE": -0.23}, {"member": "CoAl(110)", "note": "CoCp2* is taken as it lands from the gas, with no full bond from its Co to the slab. A form with one may be much lower, and may be the one in which it lands on another face. CoCp2* had the program's warning on its electronic state: unconfirmed nonmagnetic state. Co(Cp)* has a moment, but r²SCAN+rVV10 would make the whole slab a magnet. So that method ran without spin, and its energy includes rev-vdW-DF2's change with spin, of -0.06 eV. Co(Cp)* has a moment in RPBE that differs from rev-vdW-DF2's by over 2 μB, so that energy may include the slab's own magnetism.", "rev-vdW-DF2": -1.41, "r²SCAN+rVV10": -1.37, "optB88-vdW": -1.46, "RPBE": -1.3}, {"member": "CoSi(100)", "note": "CoCp2* is taken as it lands from the gas, with no full bond from its Co to the slab. A form with one may be much lower, and may be the one in which it lands on another face. CoCp2* has a moment, but r²SCAN+rVV10 would make the whole slab a magnet. So that method ran without spin, and its energy includes rev-vdW-DF2's change with spin, of -0.00 eV.", "rev-vdW-DF2": -2.03, "r²SCAN+rVV10": -2.17, "optB88-vdW": -1.97, "RPBE": -1.29}], "agreement": {"margin": 0.05, "all methods but RPBE": {"on_each_member's_sign": {"agree": 3, "disagree": 0}, "on_each_pair's_order": {"agree": 3, "disagree": 0}}, "all methods": {"on_each_member's_sign": {"agree": 3, "disagree": 0}, "on_each_pair's_order": {"agree": 2, "disagree": 0, "too_close_to_tell": 1}}, "r²SCAN+rVV10 against rev-vdW-DF2": {"on_each_member's_sign": {"agree": 3, "disagree": 0}, "on_each_pair's_order": {"agree": 3, "disagree": 0}, "mean_difference": -0.0767, "mean_absolute_difference_as_percent_of_the_mean_size": 7.0, "mean_absolute_difference_in_changes_between_members_as_percent_of_their_mean_size": 17.0}, "optB88-vdW against rev-vdW-DF2": {"on_each_member's_sign": {"agree": 3, "disagree": 0}, "on_each_pair's_order": {"agree": 3, "disagree": 0}, "mean_difference": 0.0233, "mean_absolute_difference_as_percent_of_the_mean_size": 3.9, "mean_absolute_difference_in_changes_between_members_as_percent_of_their_mean_size": 10.4}, "RPBE against rev-vdW-DF2": {"on_each_member's_sign": {"agree": 3, "disagree": 0}, "on_each_pair's_order": {"agree": 2, "disagree": 0, "too_close_to_tell": 1}, "mean_difference": 0.53, "mean_absolute_difference_as_percent_of_the_mean_size": 36.1, "mean_absolute_difference_in_changes_between_members_as_percent_of_their_mean_size": 59.4}}}, {"quantity": "the barrier, as the rise from the reactants to the highest of them, the top and the products, in eV", "methods_and_checks": ["Plane-wave PAW DFT. rev-vdW-DF2 made the structures and vibrations, from starts that learned potentials proposed, and r²SCAN+rVV10, optB88-vdW and RPBE are single points on those structures. optB88-vdW is close kin to rev-vdW-DF2, so their agreement shows little, and RPBE has no dispersion, so it binds large fragments too weakly. A star marks what is adsorbed. Each fragment is alone in its cell on a clean face, where a film that grows is crowded and rough. Energies are electronic, with no zero-point energy unless they say so. Against 15 barriers of small molecules on Ru, Rh, Ir and NiAl, derived from measurements (three are those of functionals that match molecular beams, one of them RPBE), the mean absolute error was 0.41 eV (46% of the mean size) in rev-vdW-DF2, 0.50 (55%) in r²SCAN+rVV10, 0.35 (39%) in optB88-vdW and 0.16 (18%) in RPBE. On average rev-vdW-DF2 put the 7 from the gas 0.56 eV (77%) too low, the 5 splittings on the surface 0.29 eV (31%) too low and the 3 recombinations 0.28 eV (22%) too high. In rev-vdW-DF2, 29 differences between them of over 0.2 eV (0.87 on average) were 58% off, and 86% had the right sign. So rev-vdW-DF2 missed our pass mark (0.2 eV and 25%, with differences under 50% off and 85% right in sign). RPBE met it. Trends between faces are barely tested. No measured case had a halogen, a precursor or a large ligand, or was on Mo or a silicide. In all 26 whole reactions that were checked against tabulated enthalpies (of metal halides, carbonyls and RuO₄), all four methods put the way from the gaseous precursor to the film too far uphill, by a mean 1.6 to 1.9 eV a molecule (47% to 57% of the mean size). Their spread doesn't show this error, and how it's shared among the steps is unknown."], "members": [{"member": "Co(0001)", "note": "On the lowest proposed path DFT couldn't converge this step's saddle, so the barrier is only an estimate, which may be too high or too low. CoCp2* is taken as it lands from the gas, with no full bond from its Co to the slab. A form with one may be much lower, and may be the one in which it lands on another face. The top changes the cell's moment by -1.4 μB in rev-vdW-DF2, but by +1.5 in r²SCAN+rVV10, so their magnetic states may differ. ", "rev-vdW-DF2": 0.96, "r²SCAN+rVV10": 0.93, "optB88-vdW": 1.11, "RPBE": 1.65}, {"member": "CoAl(110)", "note": "On the lowest proposed path DFT couldn't converge this step's saddle, so the barrier is only an estimate, which may be too high or too low. CoCp2* is taken as it lands from the gas, with no full bond from its Co to the slab. A form with one may be much lower, and may be the one in which it lands on another face. CoCp2* had the program's warning on its electronic state: unconfirmed nonmagnetic state. Co(Cp)* has a moment, but r²SCAN+rVV10 would make the whole slab a magnet. So that method ran without spin, and its energy includes rev-vdW-DF2's change with spin, of -0.06 eV. Co(Cp)* has a moment in RPBE that differs from rev-vdW-DF2's by over 2 μB, so that energy may include the slab's own magnetism. The top has a moment, but r²SCAN+rVV10 would make the whole slab a magnet. So that method ran without spin, and its energy includes rev-vdW-DF2's change with spin, of -0.21 eV. ", "optB88-vdW": 1.45, "RPBE": 1.31}, {"member": "CoSi(100)", "note": "On the lowest proposed path DFT couldn't converge this step's saddle, so the barrier is only an estimate, which may be too high or too low. CoCp2* is taken as it lands from the gas, with no full bond from its Co to the slab. A form with one may be much lower, and may be the one in which it lands on another face. CoCp2* has a moment, but r²SCAN+rVV10 would make the whole slab a magnet. So that method ran without spin, and its energy includes rev-vdW-DF2's change with spin, of -0.00 eV. The top has a moment, but r²SCAN+rVV10 would make the whole slab a magnet. So that method ran without spin, and its energy includes rev-vdW-DF2's change with spin, of -0.29 eV. ", "optB88-vdW": 1.68, "RPBE": 1.82}]}]}